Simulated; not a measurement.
{"title": "On bare β-Ga₂O₃(010), BF₃ converts the oxide: one Ga atom leaves with F ligands, and the rest of the reagent stays", "sort": "conversion", "process": "A model of a step in thermal atomic layer etching. Materials and reagents are varied systematically, so this pair needn't be a known or workable etch.", "surface": "bare β-Ga₂O₃(010). The reacting atom is one of the top Ga atoms, chosen for its low coordination. It starts with 3 O as neighbours.", "notation": "Each energy is that of its equation's right side less the left, so it's negative where energy is released. What isn't in square brackets is a gas.", "series": [{"series": "On oxides, BF₃ converts the oxide: a metal atom leaves with F ligands, and the rest of the reagent stays", "what_changes": "the surface", "here": "bare β-Ga₂O₃(010)"}, {"series": "On bare β-Ga₂O₃(010), a reagent converts the oxide: one Ga atom leaves with F ligands, and the rest of the reagent stays", "what_changes": "the reagent", "here": "BF₃"}], "method": {"slab": "The slab was cut from the bulk crystal, with 6 planes, of which the lowest 2 are held. Its back is bare and relaxed. For this record DFT relaxed all but the 40 held atoms of the slab's 120 (Ga₄₈O₇₂), in a periodic cell of 11.59 by 12.21 Å at 104° (1.37 nm²) that is 27.5 Å high.", "dft": "Plane-wave PAW DFT in our DFT code, with a cutoff of 570 eV (around which the plane waves fade out), the Γ point alone, Gaussian smearing of 0.02 eV and a dipole correction. Each gas is one molecule in a box, at the same cutoff. Structures were converged on r²SCAN+rVV10's own forces, to 0.03 eV/Å unless a doubt says otherwise, by our optimiser, in which a learned potential only chooses the next point. Each energy is then a single point with a search for lower electronic states, magnetic ones included. The values in HSE06-D3(BJ), rev-vdW-DF2, RPBE and ωB97M-V are such single points on r²SCAN+rVV10's structures, and not those methods' own minima or saddles. RPBE has no dispersion term, so can put a state that dispersion binds, as it does a large adsorbed molecule, far too high.", "search": "Each changed surface was searched with the potential PET-MAD-S 1.6, learned from r²SCAN without spin, with D3(BJ) added, in 432 relaxations from random starts, short hot dynamics, ligands placed anew and hops of anions. Only forms in which every ligand is whole and bonded to some metal atom or the new centre, and no other metal atom has moved by over 1.6 Å, were counted. Those counts include a deeper search, from new starts and with more moves of anions, for the surface with 1 B in place of its Ga atom. Molecules' shapes and spins were searched with the learned potential OrbMol-v2. DFT relaxed the lowest one or few of each, and its own lowest is given. A lower form may exist."}, "known_errors": ["This sort of step hasn't been checked against measurements on surfaces.", "A search with twice the effort and another seed led DFT to a form of one of the changed surfaces over 0.1 eV lower in 11 of 46 repeated cases (by up to 1.33 eV). Those repeats were made without any deeper search. On halides, slabs with 1.5 to 2.1 times the atoms changed 12 cases' energies by 0.076 eV on average (2.1% of their mean size), and by at most 0.22. VASP, on the same structures and where it found the same total moments, changed 26 cases' energies by 0.035 eV on average (1.3% of their mean size), and by at most 0.18. A finer k-mesh changed 24 cases' energies by 0.007 eV on average (0.2% of their mean size), and by at most 0.08.", "With two or more ligands on the atom, one search alone can miss a far lower form. ", "Molecules and crystals passed our check of the changes between like cases, against measured or tabulated enthalpies, which include the vibrations that these energies lack. r²SCAN+rVV10's mean errors, with their shares of the enthalpies' mean size, were 0.17 eV (5%) for 19 sublimations of halides, 0.10 eV (9%) for 13 gaseous dimers and adducts, 0.31 eV (33%) for 9 gas reactions that each exchange two to four F for Cl (half of it from InF₃ alone) and 0.33 eV (35%) for 4 reactions that form gaseous acetylacetonates. In the first two groups its values mostly lie above the enthalpies. On r²SCAN+rVV10's structures the four shares were 4, 8, 50 and 52% in HSE06-D3(BJ); 11, 10, 39 and 46% in rev-vdW-DF2; 43, 42, 41 and 53% in RPBE; 4, 5, 35 and 24% in ωB97M-V.", "Energies are electronic ones, extrapolated to no smearing, with no zero-point, thermal or entropy terms and no spin–orbit coupling. They hold for this slab and coverage, and the slab's size wasn't varied for this case.", "These are differences between minima. No barrier was calculated, nor any decomposition of the ligands, and each gas is the one written molecule, though some would condense or form larger ones.", "A conversion counts from the free reagent and the bare surface, so it includes the binding of all that stays. The merely adsorbed reagent may lie far lower, so a negative value doesn't show that the oxide is etched."], "values": [{"quantity": "energy of the conversion", "definition": "[the starting surface] + BF₃ → [the surface with 1 B in place of its Ga atom] + GaF₃", "eV": {"r²SCAN+rVV10": 0.75, "HSE06-D3(BJ)": 0.76, "rev-vdW-DF2": 0.5, "RPBE": 0.16, "ωB97M-V": 0.63}, "agreement": "The 4 methods with dispersion agree on the sign, and span 0.26 eV, or 35% of r²SCAN+rVV10's value. RPBE, without dispersion, has the same sign as r²SCAN+rVV10."}], "states": {"about": "All of these are r²SCAN+rVV10's, unless a key names another method. An atom's number is its place in the cell, and a bonded neighbour is any atom within about 1.3 times the sum of the covalent radii. A slab's gap and edges are those of the whole thin slab at its k-points, surface states and underside included, so they aren't the material's own. Where a molecule has no bound empty level, its LUMO is a state of its box. The dipole is the whole cell's, and is positive where its positive end is on top. Numbers differ from state to state. Positions are those of the reacting atom, its ligands and their bonded neighbours, or of the atoms around a vacancy, with the vacuum along +z.", "each": [{"state": "the starting surface", "formula": "Ga₄₈O₇₂", "bonded_neighbours_Å": {"Ga104": "O111 1.73, O116 1.79, O98 1.83"}, "bonds_that_tie_it_to_the_surface_Å": {"Ga104": [1.73, 1.79, 1.83]}, "bader_charges_e": {"Ga104": 1.85}, "gap_eV": {"r²SCAN+rVV10": 1.92, "HSE06-D3(BJ)": 3.11}, "band_edges_from_the_vacuum_eV": {"r²SCAN+rVV10": {"highest_filled": -6.41, "lowest_empty": -4.48}, "HSE06-D3(BJ)": {"highest_filled": -7.19, "lowest_empty": -4.08}}, "dipole_e_Å": 0.0, "positions_Å": "O98 4.44 11.78 12.22; Ga104 4.29 10.41 13.43; O111 2.68 9.92 13.80; O116 5.84 9.57 13.76"}, {"state": "BF₃", "formula": "BF₃", "bonded_neighbours_Å": {"B1": "F3 1.31, F2 1.31, F4 1.31"}, "bader_charges_e": {"B1": 2.51, "F4": -0.84}}, {"state": "the surface with 1 B in place of its Ga atom", "formula": "Ga₄₇BO₇₂", "bonded_neighbours_Å": {"B120": "O110 1.34, O115 1.42, O98 1.44"}, "bonds_that_tie_it_to_the_surface_Å": {"B120": [1.34, 1.42, 1.44]}, "bader_charges_e": {"B120": 2.41}, "gap_eV": {"r²SCAN+rVV10": 1.94, "HSE06-D3(BJ)": 3.13}, "band_edges_from_the_vacuum_eV": {"r²SCAN+rVV10": {"highest_filled": -6.45, "lowest_empty": -4.5}, "HSE06-D3(BJ)": {"highest_filled": -7.23, "lowest_empty": -4.1}}, "dipole_e_Å": -0.03, "positions_Å": "O98 4.45 11.60 12.35; O110 3.17 9.97 13.58; O115 5.57 9.79 13.50; B120 4.36 10.46 13.21"}, {"state": "GaF₃", "formula": "GaF₃", "bonded_neighbours_Å": {"Ga1": "F4 1.72, F2 1.72, F3 1.72"}, "bader_charges_e": {"Ga1": 2.07, "F2": -0.69, "F3": -0.69, "F4": -0.69}, "homo_lumo_gap_eV": {"r²SCAN+rVV10": 7.08, "HSE06-D3(BJ)": 8.57}, "positions_Å": "Ga1 8.19 8.11 8.07; F2 9.03 8.33 6.59; F3 6.98 6.89 8.19; F4 8.55 9.10 9.42"}]}, "run_times": ["r²SCAN+rVV10 relaxation in our DFT code, with the learned potential PET-MAD choosing the steps, 2 runs (120 atoms): 58 to 80 s each on 16 vCPUs (AMD EPYC).", "r²SCAN+rVV10 single point in our DFT code, with a search for lower electronic states, 2 runs (120 atoms): 66 to 97 s each on 16 vCPUs (AMD EPYC).", "search for low forms with the learned potential PET-MAD and D3(BJ), 4 runs (120 to 122 atoms): 1,278 to 3,178 s each on 16 vCPUs (AMD EPYC, Intel Xeon).", "search for low forms with the learned potential PET-MAD and D3(BJ) (120 atoms): 2,287 s on 32 vCPUs (AMD EPYC).", "rev-vdW-DF2 single point in our DFT code, with a search for lower electronic states, 2 runs (120 atoms): 42 to 80 s each on 16 vCPUs (AMD EPYC).", "RPBE single point in our DFT code, with a search for lower electronic states, 2 runs (120 atoms): 30 to 62 s each on 16 vCPUs (AMD EPYC).", "HSE06-D3(BJ) single point in our DFT code, with a search for lower electronic states (120 atoms): 12 s on one H200.", "ωB97M-V single point in our DFT code, with a search for lower electronic states, 2 runs (120 atoms): 27 to 31 s each on one H200.", "search for a molecule's low forms with the learned potential OrbMol-v2, 2 runs (4 atoms): 14 to 16 s each on 8 vCPUs (AMD EPYC).", "r²SCAN+rVV10 relaxation of a molecule in our DFT code, with the learned potential OrbMol-v2 choosing the steps, 2 runs (4 atoms): 15 to 16 s each on 16 vCPUs (AMD EPYC).", "r²SCAN+rVV10 single point of a molecule in our DFT code, with a search for lower electronic states, 2 runs (4 atoms): 28 to 29 s each on 8 vCPUs (AMD EPYC).", "rev-vdW-DF2 single point of a molecule in our DFT code, with a search for lower electronic states, 2 runs (4 atoms): 20 s each on 8 vCPUs (AMD EPYC).", "RPBE single point of a molecule in our DFT code, with a search for lower electronic states, 2 runs (4 atoms): 10 s each on 8 vCPUs (AMD EPYC).", "HSE06-D3(BJ) single point of a molecule in our DFT code, with a search for lower electronic states, 2 runs (4 atoms): 23 s each on 8 vCPUs (AMD EPYC).", "ωB97M-V single point of a molecule in our DFT code, with a search for lower electronic states, 2 runs (4 atoms): 61 to 79 s each on 8 vCPUs (AMD EPYC).", "HSE06-D3(BJ) single point in our DFT code, with a search for lower electronic states (120 atoms): 15 s on one H100."]}